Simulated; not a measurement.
{"formula": "RbNiF3", "space_group": "P6_3/mmc", "property": "relaxed structure and formation energy", "method": {"name": "r²SCAN+U (U = 2.4 eV on Ni)", "program": "dft", "known_error": "On oxides and halides with a U in our tests, it missed measured formation enthalpies by 0.03 eV per atom and volumes by 1% on average. Its competing phases and elements may have used any of our builds. Put on one zero, their energies agreed within 0.13 meV per atom in nine of ten, but about one magnetic run in fifty ended in another state."}, "notes": ["A learned potential took the relaxation's first steps, and DFT finished it. No distortion of lower symmetry was looked for, except any that an order of spins or orbitals brings, so the crystal may be unstable against one.", "The hull is built from a list of measured and predicted phases of these elements, in the same method. Most of those were relaxed by a learned potential and then loosely by DFT, which in a few left the potential's cell as it was.", "The energies of the metals with a U, and of O₂, F₂ and Cl₂, each have a shift that is fitted to measured formation enthalpies.", "In our tests on fluorides of Cr and Co, the method favoured the metal's higher valence by about 0.2 eV per metal atom, which bears on the energy above the hull.", "A label such as Rb1 counts that element's sites, in the structure's order.", "The formation energy is relative to bcc Rb, Ni's fitted energy and F₂'s fitted energy.", "In our tests on five chlorides and bromides, the gap in r²SCAN with a U was up to 1.5 eV too narrow. We have tested no fluoride, whose gap may be several eV too narrow.", "r²SCAN+U can choose the wrong magnetic order, or give one to a crystal that really has none."], "values": {"formation_energy_eV_per_atom": -2.647, "energy_above_hull_meV_per_atom": 0, "band_gap_eV": 5.04, "gap_is_direct": false, "least_direct_gap_eV": 5.1, "density_g_per_cm3": 4.73, "volume_Å3_per_atom": 14.12, "magnetic_order": "ferrimagnetic", "kind_of_order_is_decided_in_this_method": true, "net_moment_μB_per_formula_unit": 0.67, "dimensions_of_bonding": 3, "is_polar": false, "nearest_neighbours_Å": {"Ni–F": 2.01, "Rb–F": 2.91}, "neighbours": {"Rb1": "12 F (6 at 2.93 and 6 at 2.96 Å) [RbF₁₂ anticuboctahedron]", "Rb2": "12 F (3 at 2.91, 6 at 2.93 and 3 at 3.01 Å) [RbF₁₂ cuboctahedron]", "Ni1": "6 F at 2.03 Å [NiF₆ octahedron]", "Ni2": "6 F (3 at 2.01 and 3 at 2.03 Å) [NiF₆ octahedron, angles 80 to 94°]", "F1": "2 Ni at 2.03 Å (84° apart) and 4 Rb (2 at 2.91 and 2 at 2.93 Å)", "F2": "2 Ni at 2.01 and 2.03 Å (178° apart) and 4 Rb (2 at 2.93, 1 at 2.96 and 1 at 3.01 Å)"}, "shortest_distances_of_other_pairs_Å": {"Ni–Ni": 2.71, "Rb–Ni": 3.49}, "lowest_mixture_of_other_formulas": [{"formula": "Rb4Ni3F10", "space_group": "I4/mmm", "share_of_atoms": 0.85, "formation_energy_eV_per_atom": -2.687, "structure_is_from": "Alexandria"}, {"formula": "NiF2", "space_group": "P4_2/mnm", "share_of_atoms": 0.15, "formation_energy_eV_per_atom": -2.309, "structure_is_from": "the Materials Project"}], "energy_above_that_mixture_meV_per_atom": -16}, "measured": ["Measured at an unlisted temperature: a = 5.840 Å and c = 14.308 Å (Materials Science Forum 321, 938, 2000; COD 1526766). The relaxed volume is 0.2% larger. In the measured cell, the relaxed fractional coordinates put every atom within 0.03 Å of its measured place.", "The measured magnetic order is ferrimagnetic, at 4.2 K, from magnetic and optical data, on a single crystal (Shafer et al., Applied Physics Letters, 1967).", "The measured net moment is 0.756 μB per formula unit, at 4.2 K, from the saturation magnetisation, on a single crystal (Shafer et al., Applied Physics Letters, 1967).", "The measured Curie temperature is 139 K, from magnetic and optical data, on a single crystal (Shafer et al., Applied Physics Letters, 1967).", "The measured direction of the moments is in the basal plane, from magnetic data, on a single crystal (Shafer et al., Applied Physics Letters, 1967).", "A real order can be non-collinear, or repeat over a longer distance than any of the few arrangements that are calculated.", "A measured moment includes the orbital part, which a calculation without spin–orbit coupling leaves out.", "Measured: density 4.74 g/cm³ (6H, powder, X-ray density, X-ray diffraction).", "Measured: net moment 0.151 μB/atom (at 4.2 K, from the saturation magnetisation, on a single crystal).", "Measured: saturation moment per atom 0.152 μB (6H).", "Measured: volume 14.09 Å³/atom (diffraction).", "Measured: volume 14.10 Å³/atom (diffraction)."], "structure": {"cell": {"a": 5.846, "c": 14.312}, "sites": [["Rb", "2b", 0, 0, 0.25], ["Rb", "4f", "1/3", "2/3", 0.0934], ["Ni", "2a", 0, 0, 0], ["Ni", "4f", "1/3", "2/3", 0.6554], ["F", "6h", 0.5174, 0.0348, 0.25], ["F", "12k", 0.1657, 0.3314, 0.5799]], "relaxed_in": "r²SCAN+U (U = 2.4 eV on Ni)", "before_relaxation": {"source": "a measured one from the Crystallography Open Database", "space_group": "P6_3/mmc", "cell": {"a": 5.84, "c": 14.308}, "sites": [["Rb", "2b", 0, 0, 0.25], ["Rb", "4f", "1/3", "2/3", 0.0951], ["Ni", "2a", 0, 0, 0], ["Ni", "4f", "1/3", "2/3", 0.6547], ["F", "6h", 0.519, 0.038, 0.25], ["F", "12k", 0.167, 0.334, 0.5789]]}}, "notes_on_the_results": {"notes": ["Through its 6 F, Ni1 shares corners with 6 Ni (Ni–F–Ni 178°). Through its 6 F, Ni2 shares a face with 1 Ni, and corners with 3 Ni (Ni–F–Ni 178°). That count leaves out Rb.", "Another structure of this formula, one built by analogy with a form of NaNiF₃, in space group Pm-3m, lies 2 meV per atom below the crystal, which counts as a tie, and its volume is about 4% smaller.", "The relaxed crystal is itself among the listed phases, one from the Materials Project, and the Materials Project or the COD lists a sample in its space group.", "Occupations of the d shells' natural orbitals, out of 1 for each spin, with U = 2.4 eV on Ni: Ni1, majority 1.00 × 3, 0.99 × 2 and minority 1.00 × 3, 0.10 × 2; Ni2, majority 1.00 × 5 and minority 1.00 × 3, 0.11 × 2.", "The band gap runs from the top of the valence bands at M in the minority spin to the bottom of the conduction bands at M in the other. The least direct gap within one spin lies at M."]}, "run_times": {"relaxation_and_ground_state": ["The learned potential PET-OMat, first guess at the structure, which DFT may not use (30 atoms): 11 s on 4 vCPUs (Intel Xeon).", "r²SCAN+U single point, 16 runs (30 atoms, 32 k-points): from 14 s (light settings) to 28 s (spin-polarised, light settings) on 4 vCPUs (AMD EPYC), summing to 6.3 min.", "r²SCAN+U single point, 7 runs (spin-polarised): from 15 s (30 atoms, 147 k-points) to 26 s (60 atoms, 16 k-points, light settings) on 16 vCPUs (AMD EPYC), summing to 2.4 min.", "r²SCAN+U relaxation (30 atoms, 32 k-points, spin-polarised, 5 steps): 14 s on 16 vCPUs (AMD EPYC).", "r²SCAN+U single point with band energies, 3 runs (30 atoms, 147 k-points, spin-polarised): from 18 s (bands at 10 k-points) to 38 s (bands at 42 k-points) on 16 vCPUs (AMD EPYC), summing to 77 s.", "Together these used 89 vCPU-minutes."]}}